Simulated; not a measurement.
{"formula": "SrAl2Cm2O7", "space_group": "I4/mmm", "property": "band gap", "method": {"name": "HSE06, without phonons or spin–orbit coupling, but for the values that name the coupling", "program": "dft", "known_error": "We have no test on such magnets, and in our tests on four magnetic dioxides of actinides HSE06 missed the measured gap by 0.3 eV on average."}, "notes": ["Whether the gap is direct is judged in the zone of the magnetic cell, which is twice as large as the crystal's primitive cell and folds its bands.", "That is with the moments along c, and is only an estimate, since a magnet's band edges may be other states in the two methods.", "The remaining notes are on the crystal's structure and ground state.", "Nearly all the compounds of Cm from which the hull is built are copies of like elements' compounds, so a missing competing phase is likelier than usual.", "r²SCAN can choose the wrong magnetic order, or give one to a crystal that really has none."], "structure": {"cell": {"a": 3.726, "c": 20.005}, "sites": [["Sr", "2a", 0, 0, 0], ["Al", "4e", 0, 0, 0.4071], ["Cm", "4e", 0, 0, 0.1812], ["O", "2b", 0, 0, 0.5], ["O", "4e", 0, 0, 0.2985], ["O", "8g", 0, 0.5, 0.1021]], "relaxed_in": "r²SCAN", "starting_structure": "a guess, made by putting other elements into another crystal's structure, with its cell estimated from like compounds, by learned potentials and a fit to DFT's volumes"}, "values": {"band_gap_eV": 4.74, "gap_type": "indirect, but nearly direct", "least_direct_gap_eV": 4.75, "band_gap_with_spin_orbit_eV": 4.45}, "ground_state": {"method": "r²SCAN", "program": "dft", "energy_above_hull_meV_per_atom": 0, "band_gap_eV": 3.31, "band_gap_with_spin_orbit_eV": 3.02, "magnetic_order": "antiferromagnetic"}, "notes_on_the_results": {"notes": ["The gap with spin–orbit coupling is HSE06's, less the 0.29 eV that the coupling takes from the gap in r²SCAN on this structure."]}, "run_times": {"this_property": ["HSE06 single point with band energies (24 atoms, 20 k-points, bands at 5 k-points, spin-polarised): 2.5 min on 16 vCPUs (AMD EPYC)."]}}